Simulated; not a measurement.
{"formula": "BaH2SiP4O14", "space_group": "P-1", "property": "Seebeck coefficient against doping and temperature", "of": {"carriers": "electrons"}, "method": {"name": "Boltzmann equation at a constant relaxation time, on HSE06's bands with spin–orbit coupling, as our own script fitted them to its levels and r²SCAN's", "program": "The DFT code and BoltzTraP2 26.3.1", "known_error": "In our only tests with gaps over 1 eV in r²SCAN, on three oxides and TiCoSb, whose gaps reach 2.2 eV, it fell short of all 14 measured coefficients, typically by a third. Our checks add no k-points between the lines that a note describes, so a value can occasionally be off by several times what they show, above all where many bands cross near an edge, as in a supercell."}, "notes": ["Each mass is that of one parabolic band with as many electrons and the same conductivity or Seebeck coefficient.", "The values without an axis are for grains of all orientations side by side. In so low a symmetry the axes are the conductivity's principal ones, which are found anew at each doping and temperature.", "While one sign of carrier conducts, the coefficient depends on how the relaxation time changes with energy, and not on its length. The second set of values has scattering in proportion to the density of states, which in doped crystals missed measurements by more, nearly always falling short, and sometimes had the wrong sign.", "The highest power factor is sought among the dopings of 10¹⁷ to 10²¹ per cm³ that give the coefficient the carriers' own sign, and leave the Fermi level within 0.5 eV of the gap.", "Doping only moves the Fermi level in the static crystal's bands, which is crude at 10²¹ per cm³. Phonon drag and polarons are left out, and whether the crystal can be so doped or so heated isn't calculated.", "The remaining notes are on the crystal's structure and ground state.", "The gap in r²SCAN is typically 20 to 30% too narrow, by our tests."], "caution": "Some of these results are doubtful; see the notes after them.", "values": {"net_doping_per_cm3": [1e+18, 1e+19, 1e+20, 1e+21], "seebeck_coefficient_microvolt_per_K": {"300 K": [-414, -222, -73, null], "600 K": [-504, -308, -132, null], "900 K": [-557, -360, -174, null]}, "seebeck_coefficient_with_scattering_by_density_of_states_microvolt_per_K": {"300 K": [-368, -180, -46, null], "600 K": [-455, -260, -91, null], "900 K": [-505, -308, -125, null]}, "seebeck_coefficient_by_axis_microvolt_per_K": {"best conducting": {"300 K": [-414, -223, -74, null], "600 K": [-505, -309, -133, null], "900 K": [-559, -362, -177, null]}, "second": {"300 K": [-414, -223, -74, null], "600 K": [-505, -309, -133, null], "900 K": [-559, -362, -177, null]}, "third": {"300 K": [-413, -221, -72, null], "600 K": [-501, -305, -128, null], "900 K": [-550, -353, -165, null]}}, "conductivity_over_relaxation_time_1e18_per_ohm_m_s": {"300 K": [0.051, 0.51, 4.9, null], "600 K": [0.05, 0.49, 4.7, null], "900 K": [0.047, 0.47, 4.5, null]}, "conductivity_over_relaxation_time_by_axis_1e18_per_ohm_m_s": {"best conducting": {"300 K": [0.059, 0.59, 5.7, null], "600 K": [0.057, 0.57, 5.5, null], "900 K": [0.055, 0.55, 5.3, null]}, "second": {"300 K": [0.05, 0.5, 4.8, null], "600 K": [0.049, 0.48, 4.7, null], "900 K": [0.047, 0.46, 4.5, null]}, "third": {"300 K": [0.045, 0.45, 4.2, null], "600 K": [0.043, 0.43, 4.0, null], "900 K": [0.04, 0.4, 3.7, null]}}, "fermi_level_above_the_conduction_band_bottom_eV": {"300 K": [-0.06, 0.01, 0.14, null], "600 K": [-0.17, -0.05, 0.12, null], "900 K": [-0.31, -0.13, 0.09, null]}, "conductivity_mass_in_electron_masses": {"300 K": [0.55, 0.55, 0.58, null], "600 K": [0.57, 0.57, 0.59, null], "900 K": [0.6, 0.6, 0.63, null]}, "seebeck_mass_in_electron_masses": {"300 K": [0.54, 0.54, 0.54, null], "600 K": [0.54, 0.54, 0.55, null], "900 K": [0.54, 0.54, 0.55, null]}, "highest_power_factor_over_relaxation_time_1e10_W_per_m_K2_s": {"300 K": 3.0, "600 K": 8.2, "900 K": 14}, "doping_at_that_power_factor_per_cm3": {"300 K": 3e+19, "600 K": 9e+19, "900 K": 1e+20}, "seebeck_coefficient_at_that_power_factor_microvolt_per_K": {"300 K": -133, "600 K": -136, "900 K": -149}, "gap_of_these_bands_eV": 7.86}, "structure": {"cell": {"a": 4.614, "b": 6.613, "c": 9.024, "alpha": 75.14, "beta": 85.55, "gamma": 75.82}, "sites": [["Ba", "1a", 0, 0, 0], ["H", "2i", 0.4582, 0.4583, 0.1693], ["Si", "1b", 0, 0, 0.5], ["P", "2i", 0.0954, 0.5614, 0.7376], ["P", "2i", 0.4138, 0.1687, 0.6651], ["O", "2i", 0.0736, 0.2285, 0.3642], ["O", "2i", 0.1137, 0.5613, 0.1658], ["O", "2i", 0.1491, 0.0743, 0.6483], ["O", "2i", 0.2884, 0.4258, 0.6267], ["O", "2i", 0.3206, 0.6118, 0.8349], ["O", "2i", 0.3542, 0.8524, 0.4616], ["O", "2i", 0.4871, 0.9093, 0.172]], "relaxed_in": "r²SCAN", "starting_structure": "a measured one from the Crystallography Open Database"}, "ground_state": {"method": "r²SCAN", "program": "dft", "energy_above_hull_meV_per_atom": 0, "magnetic_order": "none"}, "notes_on_the_results": {"notes": ["The bands are r²SCAN's, corrected by a fit to HSE06's own levels at 40 k-points. Near the edges the fit misses a point that is left out of it by about 2 meV, on average.", "The bands have a gap of 7.86 eV, against a gap of 6.67 eV in r²SCAN with spin–orbit coupling.", "Within 0.3 eV of their bottom, the conduction bands have minima at Γ (one valley).", "The sums count the calculated bands' states within 1.2 eV of the band edges, with BoltzTraP2's limit on the Fermi function's argument (fd._FD_XMAX) set to 60. For the second set, our script finds the mean squared velocity at each energy in bins of 0.005 meV, on up to eight randomly shifted k-meshes.", "BoltzTraP2 interpolated the bands from 1,444 k-points that symmetry leaves distinct, and misses further points near the edges by about 1 meV. The crystal's lattice planes lie up to 8.7 Å apart, so each k-point near a band edge was put on a line of 16 across the zone, at right angles to those planes. As a check, the sums were repeated with lines of half as many, and with a Fourier series that is smoother from one line to the next, each time with other random shifts. That changes the given tables of Seebeck coefficients and conductivities by 1% or less, with a coefficient's size taken as at least 86 μV/K and at most 500.", "A null Seebeck coefficient at one doping is where the Fermi level would lie over 0.5 eV beyond the gap, which wasn't calculated."]}, "run_times": {"this_property": ["r²SCAN+SOC single point with band energies, 5 runs (22 atoms, 40 k-points): from 14 s (bands at 10 k-points) to 56 s (bands at 108 k-points) on 16 vCPUs (AMD EPYC), summing to 2.6 min.", "Gaussian-process model of a hybrid's correction to the bands, 3 runs: 1 to 2 s each on 4 vCPUs (Intel Xeon), summing to 5 s.", "HSE06+SOC single point with band energies, 2 runs (22 atoms, 18 k-points, light settings): 92 s (bands at 12 k-points) and 1.9 min (bands at 18 k-points) on 16 vCPUs (AMD EPYC).", "r²SCAN+SOC single point with band energies, 11 runs (22 atoms, 40 k-points): from 62 s to 4.8 min (both of those: bands at 115 k-points) on 16 vCPUs (Intel Xeon), summing to 23 min.", "BoltzTraP2, band interpolation and Boltzmann transport, 3 runs (22 atoms, 13 bands): from 60 s (724 irreducible k-points) to 75 s (1,444 irreducible k-points) on 4 vCPUs (Intel Xeon), summing to 3.4 min.", "BoltzTraP2, band interpolation and search for valleys (22 atoms, 13 bands, 190 irreducible k-points): 4 s on 4 vCPUs (Intel Xeon).", "Together these used 8.0 vCPU-hours."]}}